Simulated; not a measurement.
{"formula": "BaSi6", "space_group": "Cmcm", "property": "phonon-limited electrical resistivity", "method": {"name": "Harmonic phonons and their coupling to the electrons by linear response in r²SCAN, without spin–orbit coupling, and then the Boltzmann equation, whose result our own script scales to the converged plasma energy", "program": "dft", "known_error": "In our tests it gave 0.35 to 1.6 times the measured resistivities of 37 compounds, and typically 0.85 times."}, "notes": ["The mesh of phonons stands for a supercell 12 Å wide. The electrons' smearing of 0.4 eV, with which the phonons were calculated, can hide a weak charge-density wave. For the sums over the Fermi surface, the phonons and their coupling were interpolated onto a much denser mesh.", "The resistivity that is given without an axis is the inverse of the conductivity's mean over directions, the mean free path is a mean too, and the plasma energy a root mean square.", "In our tests on 20 superconductors, λ in r²SCAN was typically 1.5 times the value inferred from experiment.", "The remaining notes are on the crystal's structure and ground state.", "The measured crystal that matches it was made under high pressure, and may be only metastable at normal pressure."], "caution": "Some of these results are doubtful; see the notes after them.", "values": {"resistivity_300K_microohm_cm": 31, "resistivity_by_axis_300K_microohm_cm": {"a": 13, "b": 99, "c": 120}, "resistivity_rise_300K_percent_per_K": 0.39, "resistivity_77K_microohm_cm": 4.2, "resistivity_of_8nm_wire_along_best_of_three_axes_300K_microohm_cm": 18, "current_weighted_mean_free_path_300K_nm": 6.4, "drude_lifetime_300K_fs": 8.2, "electronic_thermal_conductivity_by_wiedemann_franz_300K_W_per_m_K": 23, "plasma_energy_eV": 4.4, "plasma_energy_by_axis_eV": {"a": 6.7, "b": 2.6, "c": 2.3}, "root_mean_square_fermi_speed_1e6_m_per_s": 0.64, "states_of_both_spins_at_fermi_level_per_eV_per_atom": 0.36, "electron_phonon_coupling_lambda": 0.64, "transport_electron_phonon_coupling": 0.59, "phonon_energy_below_which_half_of_the_transport_coupling_lies_meV": 19, "phonon_energy_below_which_half_of_the_resistivity_at_77K_lies_meV": 11}, "structure": {"cell": {"a": 4.449, "b": 10.467, "c": 12.052}, "sites": [["Ba", "4c", 0, 0.2216, 0.25], ["Si", "8f", 0, 0.0614, 0.6482], ["Si", "8f", 0, 0.2538, 0.538], ["Si", "8f", 0, 0.4771, 0.5971]], "relaxed_in": "r²SCAN", "starting_structure": "a measured one from the Crystallography Open Database"}, "ground_state": {"method": "r²SCAN", "program": "dft", "energy_above_hull_meV_per_atom": 104, "magnetic_order": "none"}, "notes_on_the_results": {"notes": ["The density of states is averaged over much less than 0.1 eV, and a mean over that range differs from it.", "In μΩ cm, the resistivity is 1207 times the transport coupling, λ_tr, over the square of the plasma energy in eV, times 0.91 for how fully 300 K excites the phonons, and times 0.91 for the rest: the current favours the states that scatter least, and the bands change within kT of the Fermi level. The rise with temperature and the value at 77 K are by Ziman's formula, which at 77 K lay 10 to 80% above the full Boltzmann equation in our tests.", "The wire is a square one along a, the best of three directions at right angles, whose walls scatter every electron diffusely. Wires in other directions may differ: in our two tests on cubic metals, they gave up to 7% more in NiAl, and about twice as much in ReO₃.", "The mean free path isn't scaled to the converged plasma energy, and its convergence with the mesh for the Fermi surface wasn't checked. With an eighth of the points on the mesh for the Fermi surface, the resistivity comes out within 1%, and the wire's differs by 1%. The full mesh's density of states is within 3% of the converged one. The phonons' own mesh wasn't refined. The phonons were calculated directly at none of the wavevectors that would double the primitive cell, so an instability there could be missed."]}, "run_times": {"this_property": ["r²SCAN single point (14 atoms, 30 k-points): 6 s on 4 vCPUs (AMD EPYC).", "r²SCAN single point (14 atoms, 300 k-points): 7 s on 16 vCPUs (AMD EPYC).", "r²SCAN relaxation (14 atoms, 180 k-points, 2 steps): 6 s on 16 vCPUs (AMD EPYC).", "r²SCAN DFPT electron–phonon coupling with its ground state, Boltzmann resistivity and Eliashberg equations (14 atoms, 243 k-points, 9-point q-mesh, 4,608-point fine k- and q-mesh): 35 min on 60 vCPUs (Intel Xeon).", "Together these used 35 vCPU-hours."]}}